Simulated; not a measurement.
{"formula": "CrAl5", "space_group": "R-3c", "property": "plasma frequency and Fermi velocity", "method": {"name": "r²SCAN", "program": "The DFT code and BoltzTraP2 26.3.1", "known_error": "In our tests on 28 metals, its plasma frequencies missed the measured ones by 13% in the median and were mostly too high, most of all in the magnets Fe and FeSn, at 1.7 and 2.6 times the measured."}, "notes": ["BoltzTraP2 interpolated the bands from 672 irreducible k-points. The sums over the Fermi surface are at 300 K, without spin–orbit coupling. The plasma frequency is Drude's, unscreened. All electrons are taken to have one mean free path λ, which isn't calculated. Correlations that make electrons heavier are left out.", "These are the figures of the magnetic order that is given, and can change much with that order.", "The remaining notes are on the crystal's structure and ground state.", "r²SCAN puts the magnetic metals Cr, Fe and Co too low in energy beside many of their compounds, so one that has been made can seem unstable, most of all where that element is among its competing phases.", "r²SCAN can give a metal moments that are too large, or that the real one lacks, and can choose the wrong order."], "structure": {"cell": {"a": 4.834, "c": 26.26}, "sites": [["Cr", "6b", 0, 0, 0], ["Al", "12c", 0, 0, 0.1684], ["Al", "18e", 0.3435, 0, 0.25]], "relaxed_in": "r²SCAN", "starting_structure": "a guess, made by putting other elements into another crystal's structure, and relaxing or resizing it with learned potentials"}, "values": {"plasma_frequency_eV": 3.3, "rms_fermi_velocity_1e5_m_per_s": 4.35, "resistivity_times_mean_free_path_1e-16_ohm_m2": 22.2, "lowest_plasma_frequency_eV": 3.08, "highest_plasma_frequency_eV": 3.71, "resistivity_times_mean_free_path_along_best_axis_1e-16_ohm_m2": 17.6, "resistivity_times_mean_free_path_along_worst_axis_1e-16_ohm_m2": 25.5}, "ground_state": {"method": "r²SCAN", "program": "dft", "energy_above_hull_meV_per_atom": 50, "magnetic_order": "antiferromagnetic"}, "notes_on_the_results": {"notes": ["The plasma frequency is 3.08 eV in the ab plane and 3.71 along c, with a root mean square of 3.30. On their own k-mesh, these sums have 0.32 states per eV and atom at the Fermi level.", "The resistivity times λ is 25.5 × 10⁻¹⁶ Ω m² in the ab plane and 17.6 along c, with a harmonic mean of 22.2."]}, "run_times": {"this_property": ["r²SCAN single point with band energies, 5 runs (12 atoms, 500 k-points, spin-polarised): from 13 s (bands at 86 k-points) to 25 s (bands at 672 k-points) on 16 vCPUs (AMD EPYC), summing to 92 s.", "BoltzTraP2, band interpolation and Boltzmann transport, 3 runs (12 atoms, 12 bands): from 4 s (86 irreducible k-points) to 7 s (672 irreducible k-points) on 4 vCPUs (Intel Xeon), summing to 16 s.", "Together these used 26 vCPU-minutes."]}}